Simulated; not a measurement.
{"formula": "BaRuAl4", "space_group": "Pmma", "property": "electric field gradients and quadrupole couplings", "method": {"name": "r²SCAN", "program": "dft", "known_error": "In our tests on 74 crystals, 83 quadrupole couplings of various elements lay typically 10% from the measured ones, and within 25% four times in five, though small ones can be far off."}, "notes": ["The gradients are for atoms at rest. Vzz is the tensor's principal value of largest size. A coupling is the size of eQVzz/h, for the isotope's tabulated quadrupole moment Q (Stone, IAEA, INDC(NDS)-0833, 2021). A site's number counts its element's sites in the structure's order."], "caution": "Some of these results are doubtful; see the notes after them.", "structure": {"cell": {"a": 7.949, "b": 4.164, "c": 7.914}, "sites": [["Ba", "2e", 0.25, 0, 0.3985], ["Ru", "2e", 0.25, 0, 0.8346], ["Al", "2a", 0, 0, 0], ["Al", "2f", 0.25, 0.5, 0.0556], ["Al", "4j", 0.0744, 0.5, 0.76]], "relaxed_in": "r²SCAN", "starting_structure": "a calculated one from the Alexandria database"}, "values": {"sites": {"Ba": {"Vzz_1e21_V_per_m2": -7.87, "asymmetry": 0.17, "isotope": "137Ba", "quadrupole_coupling_size_MHz": 44.9, "highest_NQR_line_MHz": 22.6}, "Ru": {"Vzz_1e21_V_per_m2": 5.3, "asymmetry": 0.05, "isotope": "101Ru", "quadrupole_coupling_size_MHz": 59.0, "highest_NQR_line_MHz": 17.7}, "Al1": {"Vzz_1e21_V_per_m2": -6.38, "asymmetry": 0.26, "Vzz_axis": "towards a neighbouring Ru", "isotope": "27Al", "quadrupole_coupling_size_MHz": 22.6, "highest_NQR_line_MHz": 6.7}, "Al2": {"Vzz_1e21_V_per_m2": 1.15, "asymmetry": 0.72, "Vzz_axis": "along a", "isotope": "27Al", "quadrupole_coupling_size_MHz": 4.08, "highest_NQR_line_MHz": 1.13}, "Al3": {"Vzz_1e21_V_per_m2": 2.87, "asymmetry": 0.93, "Vzz_axis": "at 80° to its shortest bond (to Ru)", "isotope": "27Al", "quadrupole_coupling_size_MHz": 10.2, "highest_NQR_line_MHz": 2.72}}}, "ground_state": {"method": "r²SCAN", "program": "dft", "energy_above_hull_meV_per_atom": 99, "magnetic_order": "none"}, "notes_on_the_results": {"notes": ["By Löwdin's projections, Al1's p orbital along the axis of Vzz holds 0.82 electrons, and the two across it 0.61 each on average; Al2's p orbital along the axis of Vzz holds 0.69 electrons, and the two across it 0.73 each on average; Al3's p orbital along the axis of Vzz holds 0.62 electrons, and the two across it 0.73 each on average. These counts move charge from anions to cations, so they compare only between sites with like neighbours, and to about 0.03 electron. In our tests such counts followed large changes of a gradient, but not always those of about 10%.", "At Ba and Ru, a coarser mesh of k-points may change the gradient by up to a quarter, or by 0.04 × 10²¹ V/m² where it is small.", "Where the asymmetry is near 1, Vzz's sign and axis say little."]}, "run_times": {"this_property": ["r²SCAN single point with electric field gradients, 2 runs (12 atoms): 5 s (350 k-points) and 7 s (728 k-points) on 16 vCPUs (AMD EPYC).", "r²SCAN single point (12 atoms, 350 k-points): 7 s on 16 vCPUs (AMD EPYC).", "Together these used 5.1 vCPU-minutes."]}}